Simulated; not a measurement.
{"formula": "YCu4Au", "space_group": "F-43m", "property": "surface energy and work function", "of": {"face": "(1 0 0)", "terminations": ["Y, with 2 Cu at 0.88 Å beneath it as cut", "2 Cu, with Au at 0.89 Å beneath it as cut"]}, "method": {"name": "r²SCAN on a slab", "program": "dft", "known_error": "In our r²SCAN tests, work functions were 0.2 eV too low on average and up to 0.7 (37 faces of 16 crystals), and five elements' mean surface energies within 21% of measurement; compounds' are untested."}, "notes": ["The surface stress is rough: in our test on one face of a metal, it went from 0.8 to 1.9 N/m with the mesh and the thickness.", "The cut breaks 24.0 Y–Cu (2.93 Å), 16.0 Cu–Au (2.93 Å), 16.0 Cu–Cu (2.48 Å) and 8.0 Y–Au (3.06 Å) bonds per nm², for the two new faces together.", "The slab's two sides differ, so its energy and stress are their means, and any pair of numbers is in the order of the terminations.", "The slab is bare and stoichiometric. A learned potential (PET-OMat) chose its cut and starting positions, from which r²SCAN relaxed it, with its middle held. A reconstruction may have been missed, and no other thickness was tried.", "The values leave out spin–orbit coupling."], "values": {"mean_surface_energy_J_per_m2": 1.63, "work_function_eV": [2.73, 4.2], "mean_tensile_surface_stress_averaged_over_directions_N_per_m": 1.7, "outer_atoms_move_out_from_slab_middle_A": [{"Y": -0.12}, {"Cu": -0.14}]}, "structure": {"cell": {"a": 7.068}, "sites": [["Y", "4a", 0, 0, 0], ["Cu", "16e", 0.624, 0.624, 0.624], ["Au", "4c", 0.25, 0.25, 0.25]], "relaxed_in": "r²SCAN", "starting_structure": "a calculated one from the Open Quantum Materials Database", "slab": {"atoms": 24, "thickness_A": 14.1, "surface_cell": {"a": 5.0, "b": 5.0, "gamma": 90.0}}}, "ground_state": {"method": "r²SCAN", "program": "dft", "energy_above_hull_meV_per_atom": 0, "magnetic_order": "none"}, "notes_on_the_results": {"notes": ["Another cut of this face gives 1.56 J/m², as the mean of its two sides.", "Another cut of this face gives 1.53 J/m²."]}, "run_times": {"this_property": ["The learned potential PET-OMat, first guess at the structure, which DFT may not use (6 atoms): 10 s on 4 vCPUs (Intel Xeon).", "The learned potential PET-OMat, screening and relaxations of candidate slabs, 3 runs (at most 112 atoms): from 58 s (1 face) to 3.0 min (7 faces) on 16 vCPUs (AMD EPYC), summing to 5.0 min.", "r²SCAN relaxation in a fixed cell, 7 runs (cell with vacuum): from 14 s (24 atoms, 64 k-points, 4 steps) to 98 s (48 atoms, 32 k-points, 4 steps) on 16 vCPUs, summing to 5.2 min.", "r²SCAN single point, 9 runs: from 13 s (24 atoms, 121 k-points, cell with vacuum) to 1.7 min (48 atoms, 64 k-points, cell with vacuum) on 16 vCPUs, summing to 8.2 min.", "r²SCAN single point, 3 runs (6 atoms): from 49 s (1,936 k-points) to 1.7 min (2,288 k-points) on 4 vCPUs (AMD EPYC), summing to 3.4 min.", "Together these used 5.1 vCPU-hours.", "These runs were for 7 cuts of its faces together."]}}